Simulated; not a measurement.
{"formula": "MnFe2O4", "space_group": "Fd-3m", "property": "surface energy and band edges", "of": {"face": "(1 1 0)", "terminations": ["O, with Fe at 0.14 Å beneath it as cut", "MnFeO2, with O at 1.37 Å beneath it as cut"]}, "method": {"name": "r²SCAN+U (U = 1.7 eV on Mn and 2.5 eV on Fe) on a slab", "program": "dft"}, "notes": ["The cut breaks 15.5 Fe–O (2.04 Å) and 3.9 Mn–O (2.01 Å) bonds per nm², for the two new faces together.", "The slab's two sides differ, so its energy and stress are their means, and any pair of numbers is in the order of the terminations.", "With a U, the d or f electrons at a face may have several states, and no other was sought.", "The slab is bare and stoichiometric. A learned potential (PET-OMat) chose its cut.", "The remaining notes are on the crystal's structure and ground state.", "In our tests on oxides, the gap in r²SCAN with a U missed measured ones by 0.5 eV on average, and was about as often too wide as too narrow.", "r²SCAN+U can choose the wrong magnetic order, or give one to a crystal that really has none."], "caution": "Some of these results are doubtful; see the notes after them.", "values": {"mean_surface_energy_J_per_m2": null, "ionisation_energy_eV": null, "electron_affinity_eV": null}, "structure": {"origin_choice": 2, "cell": {"a": 8.533}, "sites": [["Mn", "8a", 0.125, 0.125, 0.125], ["Fe", "16d", 0.5, 0.5, 0.5], ["O", "32e", 0.2613, 0.2613, 0.2613]], "relaxed_in": "r²SCAN+U (U = 1.7 eV on Mn and 2.5 eV on Fe)", "starting_structure": "a calculated one from the Materials Project", "slab": {"atoms": 84, "thickness_A": 18.1, "surface_cell": {"a": 6.03, "b": 8.53, "gamma": 90.0}}}, "ground_state": {"method": "r²SCAN+U", "program": "dft", "energy_above_hull_meV_per_atom": 0, "magnetic_order": "ferrimagnetic"}, "notes_on_the_results": {"notes": ["Those differ slightly, which adds to the error of any difference between the runs, and can by itself fail a check.", "As cut, the slab has an electric field inside, from a polar cut or from charge that passes between its sides, and it wasn't relaxed. Another termination of this face needn't have one. Such a field tilts a slab's levels, and makes its energy depend on its thickness. So its figures are unreliable, and none is given as a value."], "on_the_method": {"known_error": "None applies, since it gives no value."}}, "run_times": {"this_property": ["The learned potential PET-OMat, first guess at the structure, which DFT may not use (14 atoms): 7 s on 4 vCPUs (Intel Xeon).", "The learned potential PET-OMat, screening and relaxations of candidate slabs, 4 runs: from 92 s (at most 96 atoms, 1 face) to 4.8 min (at most 96 atoms, 7 faces) on 16 vCPUs (AMD EPYC), summing to 11 min.", "r²SCAN+U single point, 21 runs (spin-polarised): from 27 s (28 atoms, 105 k-points) to 17 min (140 atoms, 45 k-points, cell with vacuum) on 16 vCPUs (AMD EPYC), summing to 61 min.", "r²SCAN+U single point, 8 runs (spin-polarised): from 14 s (14 atoms, 80 k-points) to 6.4 min (56 atoms, 20 k-points, cell with vacuum) on 4 vCPUs, summing to 12 min.", "r²SCAN+U relaxation in a fixed cell (84 atoms, 6 k-points, spin-polarised, cell with vacuum, 5 steps): 8 s on one H100 GPU.", "r²SCAN+U relaxation in a fixed cell, 5 runs (spin-polarised, cell with vacuum): from 80 s (84 atoms, 4 k-points, 5 steps) to 4.9 min (140 atoms, 6 k-points, 5 steps) on 16 vCPUs (AMD EPYC), summing to 16 min.", "r²SCAN+U relaxation in a fixed cell (56 atoms, 6 k-points, spin-polarised, cell with vacuum, 6 steps): 2.9 min on 4 vCPUs (Intel Xeon 6975P-C).", "r²SCAN+U single point with band energies, 4 runs (spin-polarised, cell with vacuum): from 5.6 min (84 atoms, 20 k-points, bands at 20 k-points) to 9.1 min (140 atoms, 8 k-points, bands at 14 k-points) on 16 vCPUs (AMD EPYC), summing to 31 min.", "r²SCAN+U single point with band energies (14 atoms, 4×4×4 k-mesh, bands at 1 k-point, spin-polarised): 9 s on 4 vCPUs (AMD EPYC).", "HSE06 single point (14 atoms, 4×4×4 k-mesh, spin-polarised): 25 s on 16 vCPUs (AMD EPYC).", "HSE06 single point, 3 runs (spin-polarised, cell with vacuum): from 2.7 min (84 atoms, 2 k-points) to 5.5 min (84 atoms, 4 k-points) on 16 vCPUs (AMD EPYC), summing to 11 min.", "HSE06 single point (84 atoms, 6 k-points, spin-polarised, cell with vacuum): 7.9 min on 32 vCPUs (AMD EPYC).", "r²SCAN+U relaxation in a fixed cell (140 atoms, 12 k-points, spin-polarised, cell with vacuum, 4 steps): 33 min on 32 vCPUs (AMD EPYC).", "r²SCAN+U single point (84 atoms, 12 k-points, spin-polarised, cell with vacuum): 12 min on 16 vCPUs (AMD EPYC).", "r²SCAN+U single point (84 atoms, 63 k-points, spin-polarised, cell with vacuum): 35 min on 32 vCPUs (AMD EPYC).", "Together these used 80 vCPU-hours and 8 s of an H100.", "These runs were for 7 cuts of its faces together."]}}